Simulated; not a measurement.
{"formula": "Ba2CrSnO6", "space_group": "I4/mmm", "property": "relaxed structure and formation energy", "method": {"name": "r²SCAN+U (U = 1 eV on Cr)", "program": "our DFT code", "known_error": "On oxides and halides with a U in our tests, it missed measured formation enthalpies by 0.03 eV per atom and volumes by 1% on average. Its competing phases and elements may have used any of our builds. Put on one zero, their energies agreed within 0.13 meV per atom in nine of ten, but about one magnetic run in fifty ended in another state."}, "notes": ["A learned potential took the relaxation's first steps, and DFT finished it. No distortion of lower symmetry was looked for, except any that an order of spins or orbitals brings, so the crystal may be unstable against one.", "The values with spin–orbit coupling rest on a further run, with no atom moved and the spins started along c. All the others leave it out.", "The hull is built from a list of measured and predicted phases of these elements, in the same method. Most of those were relaxed by a learned potential and then loosely by DFT, which in a few left the potential's cell as it was.", "The energies of the metals with a U, and of O₂, F₂ and Cl₂, each have a shift that is fitted to measured formation enthalpies.", "A label such as O1 counts that element's sites, in the structure's order.", "The formation energy is relative to bcc Ba, Cr's fitted energy, grey Sn and O₂'s fitted energy.", "Our list of phases has no other structure of this formula, so none was compared.", "Its gap is called direct or indirect in the zone of the magnetic cell, which is 4 times as large as the crystal's primitive cell and folds its bands.", "r²SCAN+U can choose the wrong magnetic order, or give one to a crystal that really has none.", "With a U, an order of the d orbitals can distort a crystal far more than it really does."], "caution": "Some of these results are doubtful; see the notes after them.", "values": {"formation_energy_eV_per_atom": -2.528, "energy_above_hull_meV_per_atom": 78, "band_gap_eV": 0.63, "gap_is_direct": true, "least_direct_gap_eV": 0.63, "density_g_per_cm3": 6.87, "volume_Å3_per_atom": 13.08, "magnetic_order": "antiferromagnetic", "kind_of_order_is_decided_in_this_method": true, "net_moment_μB_per_formula_unit": 0.0, "formation_energy_with_spin_orbit_eV_per_atom": -2.526, "band_gap_with_spin_orbit_eV": 0.62, "dimensions_of_bonding": 3, "is_polar": false, "nearest_neighbours_Å": {"Cr–O": 1.92, "Sn–O": 2.05, "Ba–O": 2.83}, "neighbours": {"Ba": "12 O (4 at 2.83 and 8 at 2.86 Å) [BaO₁₂ cuboctahedron]", "Cr": "6 O (4 at 1.92 and 2 at 2.02 Å) [CrO₆ octahedron]", "Sn": "6 O (2 at 2.05 and 4 at 2.09 Å) [SnO₆ octahedron]", "O1": "1 Cr at 2.02 Å, 1 Sn at 2.05 Å (Cr–O–Sn 180°) and 4 Ba at 2.83 Å", "O2": "1 Cr at 1.92 Å, 1 Sn at 2.09 Å (Cr–O–Sn 180°) and 4 Ba at 2.86 Å"}, "shortest_distances_of_other_pairs_Å": {"Ba–Cr": 3.49, "Ba–Sn": 3.49}, "lowest_mixture_of_other_formulas": [{"formula": "BaSnO3", "space_group": "Pm-3m", "share_of_atoms": 0.5, "formation_energy_eV_per_atom": -2.552, "structure_is_from": "the Materials Project"}, {"formula": "Ba3Cr2O8", "space_group": "C2", "share_of_atoms": 0.325, "formation_energy_eV_per_atom": -2.686, "structure_is_from": "the Materials Project"}, {"formula": "BaCr2O4", "space_group": "Pmmn", "share_of_atoms": 0.175, "formation_energy_eV_per_atom": -2.611, "structure_is_from": "the Materials Project"}], "energy_above_that_mixture_meV_per_atom": 78}, "structure": {"cell": {"a": 5.667, "c": 8.144}, "sites": [["Ba", "4d", 0, 0.5, 0.25], ["Cr", "2a", 0, 0, 0], ["Sn", "2b", 0, 0, 0.5], ["O", "4e", 0, 0, 0.2486], ["O", "8h", 0.2392, 0.2392, 0]], "relaxed_in": "r²SCAN+U (U = 1 eV on Cr)", "before_relaxation": {"source": "a calculated one from the Alexandria database", "space_group": "Fm-3m", "cell": {"a": 8.203}, "sites": [["Ba", "8c", 0.25, 0.25, 0.25], ["Cr", "4a", 0, 0, 0], ["Sn", "4b", 0.5, 0.5, 0.5], ["O", "24e", 0.2446, 0, 0]]}}, "repeats": [{"of": "relaxation and ground state", "report": ["VASP relaxed Ba₂CrSnO₆ again in r²SCAN+U, from our DFT code's structure and magnetic order, with VASP's own PAW files. Our DFT code's values are in brackets.", "It has space group I4/mmm (within 0.1 Å of space group Fm-3m), with a = 5.670 Å (5.667 Å), c = 8.146 Å (8.144 Å), and no atom shifted by more than 0.002 Å within the cell.", "Formation energy: −2.525 eV per atom (−2.528).", "Volume: 13.09 Å³ per atom (13.08).", "Gap: 0.76 eV (0.63).", "Largest site moment: 1.71 μB (1.72).", "VASP's U acts within its atomic spheres, on other orbitals than our DFT code's, so the codes differ more than they would without a U. VASP's fitted energies for Cr and O were matched to our DFT code's results, so the formation energies agree partly by construction.", "The repeat ended in the magnetic order that it was started in.", "VASP can't search for the lowest filling of the d orbitals, so it was started from the one that our DFT code found, and kept that. Started from free atoms instead, it finds the same filling."], "run_times": {"this_calculation": ["The learned potential PET-OMat, finite-difference Hessian to precondition DFT's relaxation (40 atoms): 20 s on 4 vCPUs (AMD EPYC)."]}}], "notes_on_the_results": {"notes": ["The crystal's structure is within 0.1 Å of space group Fm-3m.", "The crystal's relaxation began in space group Fm-3m with 10 atoms in the primitive cell, and didn't keep that symmetry.", "Through its 12 O, Ba shares faces with 6 Ba, 4 Cr and 4 Sn, and corners with 12 Ba. Through its 6 O, Cr shares faces with 8 Ba, and corners with 6 Sn. Through its 6 O, Sn shares faces with 8 Ba, and corners with 6 Cr.", "Occupations of the d shells' natural orbitals, out of 1 for each spin, with U = 1 eV on Cr: Cr, majority 0.98 × 2, 0.42, 0.37, 0.33 and minority 0.32, 0.29, 0.22, 0.16 × 2.", "The electrons with a U may settle in several states, and this is the lowest that a search found in this cell. The orbitals with a U have less symmetry than the starting structure, and the atoms were free to follow.", "In our tests on oxides of tetravalent or pentavalent Cr, so narrow a gap in r²SCAN with a U was typically a quarter of HSE06's. So it may be several times too narrow, though the only one that we could set against measurement was too wide."]}, "run_times": {"relaxation_and_ground_state": ["The learned potential PET-OMat, first guess at the structure, which DFT may not use (10 atoms): 10 s on 4 vCPUs (Intel Xeon).", "Our DFT code, r²SCAN+U single point, 20 runs (10 atoms): from 8 s to 25 s (both of those: 4×4×4 k-mesh, spin-polarised) on 4 vCPUs (AMD EPYC), summing to 5.4 min.", "Our DFT code, r²SCAN+U single point, 16 runs (spin-polarised): from 9 s (10 atoms, 6×6×6 k-mesh, light settings) to 75 s (40 atoms, 64 k-points, light settings) on 16 vCPUs (AMD EPYC), summing to 5.8 min.", "Our DFT code, r²SCAN+U search for the lowest filling of the orbitals, 3 runs (spin-polarised, light settings): from 55 s (40 atoms, 6 k-points) to 1.8 min (10 atoms, 16 k-points) on 4 vCPUs (AMD EPYC), summing to 3.9 min.", "Our DFT code, r²SCAN+U relaxation (10 atoms, 5×5×5 k-mesh, spin-polarised, 5 steps): 18 s on 4 vCPUs (AMD EPYC).", "Our DFT code, r²SCAN+U relaxation, 10 runs (spin-polarised): from 11 s (10 atoms, 7×7×7 k-mesh, 2 steps) to 4.5 min (40 atoms, 128 k-points, 8 steps) on 16 vCPUs, summing to 14 min.", "Our DFT code, r²SCAN+U single point (10 atoms, 4×4×4 k-mesh, spin-polarised): 33 s on 4 vCPUs (AMD EPYC).", "Our DFT code, r²SCAN+U single point with band energies, 3 runs (40 atoms, spin-polarised): from 33 s (24 k-points, bands at 12 k-points) to 2.9 min (128 k-points, bands at 169 k-points) on 16 vCPUs (AMD EPYC), summing to 5.8 min.", "Our DFT code, r²SCAN+U+SOC single point with band energies (40 atoms, 24 k-points, bands at 12 k-points): 9.9 min on 16 vCPUs (AMD EPYC).", "Together these used 10 vCPU-hours."]}}